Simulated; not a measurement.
{"formula": "Sr2Pd3SnAs4", "space_group": "P-4m2", "property": "electric field gradients and quadrupole couplings", "method": {"name": "r²SCAN", "program": "dft", "known_error": "In our tests on 74 crystals, 83 quadrupole couplings of various elements lay typically 10% from the measured ones, and within 25% four times in five, though small ones can be far off."}, "notes": ["The gradients are for atoms at rest. Vzz is the tensor's principal value of largest size. A coupling is the size of eQVzz/h, for the isotope's tabulated quadrupole moment Q (Stone, IAEA, INDC(NDS)-0833, 2021). A site's number counts its element's sites in the structure's order.", "Spin–orbit coupling is left out, which can move the gradients at and beside Sn. In our tests it moved some heavy elements' by next to nothing, and Bi's in Bi₂Se₃ by over half."], "caution": "Some of these results are doubtful; see the notes after them.", "structure": {"cell": {"a": 4.538, "c": 10.453}, "sites": [["Sr", "2g", 0, 0.5, 0.2677], ["Pd", "1a", 0, 0, 0], ["Pd", "2g", 0, 0.5, 0.6105], ["Sn", "1b", 0.5, 0.5, 0], ["As", "1c", 0.5, 0.5, 0.5], ["As", "1d", 0, 0, 0.5], ["As", "2g", 0, 0.5, 0.8498]], "relaxed_in": "r²SCAN", "starting_structure": "a calculated one from the Alexandria database"}, "values": {"sites": {"Sr": {"Vzz_1e21_V_per_m2": 0.82, "asymmetry": 0.91, "isotope": "87Sr", "quadrupole_coupling_size_MHz": 6.06, "highest_NQR_line_MHz": 0.939}, "Pd1": {"Vzz_1e21_V_per_m2": null}, "Pd2": {"Vzz_1e21_V_per_m2": null}, "Sn": {"Vzz_1e21_V_per_m2": -11.8, "asymmetry": 0.0}, "As1": {"Vzz_1e21_V_per_m2": -11.8, "asymmetry": 0.0, "Vzz_axis": "along c", "isotope": "75As", "quadrupole_coupling_size_MHz": 88.5, "highest_NQR_line_MHz": 44.2}, "As2": {"Vzz_1e21_V_per_m2": -13.6, "asymmetry": 0.0, "Vzz_axis": "along c", "isotope": "75As", "quadrupole_coupling_size_MHz": 102, "highest_NQR_line_MHz": 51.2}, "As3": {"Vzz_1e21_V_per_m2": 10.6, "asymmetry": 0.56, "Vzz_axis": "at right angles to c", "isotope": "75As", "quadrupole_coupling_size_MHz": 80.1, "highest_NQR_line_MHz": 42.1}}}, "ground_state": {"method": "r²SCAN", "program": "dft", "energy_above_hull_meV_per_atom": 107, "magnetic_order": "none"}, "notes_on_the_results": {"notes": ["In 10²¹ V/m², Vzz comes out as −3.05 (asymmetry 0.00) at Pd1 and −0.9 (asymmetry 0.27) at Pd2. That isn't given as a value, since it's what is left of large parts that cancel, on which our codes have disagreed.", "By Löwdin's projections, As1's p orbital along the axis of Vzz holds 1.32 electrons, and the two across it 1.12 each on average; As2's p orbital along the axis of Vzz holds 1.33 electrons, and the two across it 1.10 each on average; As3's p orbital along the axis of Vzz holds 1.08 electrons, and the two across it 1.29 each on average. These counts move charge from anions to cations, so they compare only between sites with like neighbours, and to about 0.03 electron. In our tests such counts followed large changes of a gradient, but not always those of about 10%.", "At Sr and Sn, a coarser mesh of k-points may change the gradient by up to a quarter, or by 0.04 × 10²¹ V/m² where it is small.", "Where the asymmetry is near 1, Vzz's sign and axis say little."]}, "run_times": {"this_property": ["r²SCAN single point with electric field gradients (10 atoms, 1,960 k-points): 53 s on 16 vCPUs (Intel Xeon).", "r²SCAN single point with electric field gradients (10 atoms, 864 k-points): 86 s on 4 vCPUs (Intel Xeon).", "r²SCAN single point (10 atoms, 432 k-points): 84 s on 4 vCPUs (Intel Xeon).", "Together these used 25 vCPU-minutes."]}}